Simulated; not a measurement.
{"formula": "Na4CdTl3", "space_group": "P-4m2", "property": "relaxed structure and formation energy", "method": {"name": "r²SCAN", "program": "our DFT code", "known_error": "On alloys and other crystals with few anions or none in our tests, it missed measured formation enthalpies by 0.05 eV per atom and volumes by 1.5% on average. Its competing phases and elements may have used any of our builds. Put on one zero, their energies agreed within 0.13 meV per atom in nine of ten, but about one magnetic run in fifty ended in another state."}, "notes": ["A learned potential took the relaxation's first steps, and DFT finished it. No distortion of lower symmetry was looked for, except any that an order of spins or orbitals brings, so the crystal may be unstable against one.", "The values with spin–orbit coupling rest on a further run, with no atom moved. All the others leave it out. In our tests on six compounds, our DFT code and VASP differed by 0.01 eV per atom on average in the coupling's effect on the formation energy.", "The hull is built from a list of measured and predicted phases of these elements, in the same method. Most of those were relaxed by a learned potential and then loosely by DFT, which in a few left the potential's cell as it was.", "Without spin–orbit coupling, which lowers free atoms of Tl, Pb, Bi and Po, the cohesive energy is too high.", "The states at the Fermi level are averaged over about 0.1 eV.", "A label such as Na1 counts that element's sites, in the structure's order.", "The formation energy is relative to bcc Na, hcp Cd and hcp Tl.", "Our list of phases has no other structure of this formula, so none was compared."], "values": {"formation_energy_eV_per_atom": -0.172, "energy_above_hull_meV_per_atom": 0, "cohesive_energy_eV_per_atom": 1.62, "band_gap_eV": 0.0, "states_at_fermi_level_per_eV_per_atom": 0.24, "unenhanced_sommerfeld_coefficient_mJ_per_K2_per_mol_of_atoms": 0.57, "density_g_per_cm3": 6.66, "volume_Å3_per_atom": 25.49, "magnetic_order": "none", "formation_energy_with_spin_orbit_eV_per_atom": -0.201, "band_gap_with_spin_orbit_eV": 0.0, "states_at_fermi_level_with_spin_orbit_per_eV_per_atom": 0.26, "dimensions_of_bonding": 3, "is_polar": false, "nearest_neighbours_Å": {"Cd–Tl": 3.18, "Na–Tl": 3.18, "Na–Na": 3.21}, "neighbours": {"Na1": "6 Tl (4 at 3.18 and 2 at 3.75 Å), 4 Na at 3.21 Å and 4 Cd at 3.69 Å", "Na2": "4 Na at 3.21 Å, 8 Tl (4 at 3.24 and 4 at 3.69 Å) and 2 Cd at 3.75 Å", "Na3": "4 Na at 3.21 Å, 2 Cd at 3.21 Å and 8 Tl (2 at 3.21 and 6 at 3.69 to 3.80 Å)", "Cd": "4 Tl at 3.18 Å and 10 Na (4 at 3.21, 4 at 3.69 and 2 at 3.75 Å)", "Tl1": "10 Na (4 at 3.21, 4 at 3.69 and 2 at 3.75 Å) and 4 Tl at 3.24 Å", "Tl2": "10 Na (4 at 3.18 to 3.24 and 6 at 3.69 to 3.80 Å), 2 Cd at 3.18 Å and 2 Tl at 3.24 Å"}, "lowest_mixture_of_other_formulas": [{"formula": "NaTl", "space_group": "Fd-3m", "share_of_atoms": 0.5, "formation_energy_eV_per_atom": -0.165, "structure_is_from": "the Materials Project"}, {"formula": "Na2CdTl", "space_group": "F-43m", "share_of_atoms": 0.5, "formation_energy_eV_per_atom": -0.157, "structure_is_from": "OQMD"}], "energy_above_that_mixture_meV_per_atom": -10}, "structure": {"cell": {"a": 5.213, "c": 7.506}, "sites": [["Na", "1a", 0, 0, 0], ["Na", "1c", 0.5, 0.5, 0.5], ["Na", "2g", 0, 0.5, 0.2496], ["Cd", "1b", 0.5, 0.5, 0], ["Tl", "1d", 0, 0, 0.5], ["Tl", "2g", 0, 0.5, 0.7563]], "relaxed_in": "r²SCAN", "before_relaxation": {"source": "a calculated one from the Open Quantum Materials Database", "space_group": "P-4m2", "cell": {"a": 5.298, "c": 7.497}, "sites": [["Na", "1a", 0, 0, 0], ["Na", "1c", 0.5, 0.5, 0.5], ["Na", "2g", 0, 0.5, 0.2483], ["Cd", "1b", 0.5, 0.5, 0], ["Tl", "1d", 0, 0, 0.5], ["Tl", "2g", 0, 0.5, 0.7552]]}}, "notes_on_the_results": {"notes": ["The relaxed crystal is itself among the listed phases, one from OQMD.", "No moments survive from a start with parallel spins."]}, "run_times": {"relaxation_and_ground_state": ["The learned potential PET-MAD, first guess at the structure, which DFT may not use (8 atoms): 8 s on 4 vCPUs (AMD EPYC).", "Our DFT code, r²SCAN single point, 4 runs (8 atoms): from 10 s (150 k-points, light settings) to 20 s (75 k-points, spin-polarised) on 4 vCPUs (Intel Xeon), summing to 65 s.", "Our DFT code, r²SCAN relaxation (8 atoms, 245 k-points, 5 steps): 16 s on 4 vCPUs (Intel Xeon).", "Our DFT code, r²SCAN single point with band energies (8 atoms, 216 k-points, bands at 123 k-points): 16 s on 16 vCPUs (Intel Xeon).", "Our DFT code, r²SCAN single point with density of states (8 atoms, 108 k-points, 864-point k-mesh for the density of states): 31 s on 4 vCPUs (Intel Xeon).", "Our DFT code, r²SCAN+SOC single point with density of states (8 atoms, 108 k-points, 864-point k-mesh for the density of states): 11 s on 16 vCPUs (AMD EPYC).", "Together these used 15 vCPU-minutes."]}}